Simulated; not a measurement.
{"formula": "ZrS2", "space_group": "P-3m1", "property": "relaxed structure and ground state", "method": {"name": "PBE", "program": "VASP 6.6.1", "in_general": "The crystal is relaxed with density functional theory in VASP, a plane-wave PAW code, using PBE, a GGA functional, with spin. DFT starts from a learned potential's guess (PET-MAD or PET-OMat) where that lies near the starting structure, and from the starting structure too where the guess goes far. A few collinear magnetic orders are tried wherever a moment survives, and the relaxation keeps the starting symmetry unless such an order lowers it. All this is at 0 K, for perfectly ordered crystals, without zero-point energy, spin–orbit coupling, a Hubbard U or long-range dispersion forces. VASP gives the energies, forces and stresses, and our own optimiser moves the atoms and the cell, with the stress corrected for the finite cutoff."}, "structure": {"cell": {"a": 3.685, "c": 6.758}, "sites": [["Zr", "1a", 0, 0, 0], ["S", "2d", "1/3", "2/3", 0.2145]], "relaxed_in": "PBE", "starting_structure": "a calculated one from the Materials Project", "before_relaxation": {"space_group": "P-3m1", "cell": {"a": 3.691, "c": 6.041}, "sites": [["Zr", "1a", 0, 0, 0], ["S", "2d", "1/3", "2/3", 0.2379]]}}, "values": {"volume_Å3_per_atom": 26.49, "density_g_per_cm3": 3.25, "formation_energy_eV_per_atom": -1.561, "band_gap_eV": 1.12, "least_direct_gap_eV": 1.68, "magnetic_order": "none"}, "notes_on_the_results": {"notes": ["Relaxed ZrS₂: space group P-3m1, 3 atoms in the primitive cell, 26.49 Å³ per atom, 3.25 g/cm³", "Neighbours: Zr has 6 S at 2.57 Å [ZrS₆ octahedron]. S has 3 Zr at 2.57 Å. The shortest Zr–Zr distance is 3.68 Å.", "The strongest bonds, judged by their lengths, form layers, and the shortest contact between those is S–S at 4.41 Å.", "Formation energy: −1.561 eV per atom, from hcp Zr (space group P6_3/mmc) and orthorhombic S₈ (space group Fddd).", "Magnetism: no moments survive from a start with parallel spins.", "Band gap (PBE): 1.12 eV, indirect, from Γ to L. The least direct gap is 1.68 eV, at Γ."]}, "run_times": {"this_calculation": ["VASP, PBE single point (3 atoms, 75 k-points, spin-polarised, light settings): 11 s on 16 vCPUs (Intel Xeon).", "The learned potential PET-OMat, finite-difference Hessian to precondition DFT's relaxation, 3 runs (3 atoms): 7 to 10 s each on 4 vCPUs (AMD EPYC), summing to 25 s.", "VASP, PBE relaxation, 3 runs (3 atoms): from 16 s (75 k-points, 3 steps) to 34 s (75 k-points, 7 steps) on 16 vCPUs, summing to 76 s.", "VASP, PBE single point with band energies (3 atoms, 144 k-points, bands at 151 k-points): 24 s on 16 vCPUs (AMD EPYC).", "Together these used 31 vCPU-minutes."]}}